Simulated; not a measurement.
{"fragment": "TiO(CH3CH(CH3)O)", "formula": "TiC3H7O2", "face": "TiN(100)", "about": "Part of a network of reactions for the thermal atomic layer deposition of TiN on itself. The slab was cut from the crystal at rev-vdW-DF2's lattice (a = 4.230 Å), and is 6.4 Å thick, with its lowest 50% of atoms held and N and Ti outermost. In rev-vdW-DF2 it had the lowest surface energy of 6 endings with the film's own formula, of 6 low-index faces that aren't polar, each in its smallest cell. In rev-vdW-DF2's tests of this slab with Cl, CO and an adatom, a finer k-mesh than the energies' moved an energy of adsorption by up to 0.03 eV (1.4%), a wider cell (where the site was the same) by 0.010 eV (0.5%), and more held layers by 0.12 eV (6.2%), where the percentages are of those energies' mean size. Its low work function can bring the program's warning of density in the vacuum, but 7.5 Å more vacuum moved the energies of NH₃, NH₂ and Br by under 0.001 eV (0.1% of their binding). Vibrations are taken on a rigid slab, so by the reduced mass the stretch of a bond to one of its N, other than H's, can be a quarter or more too low.", "method": "Plane-wave PAW DFT. rev-vdW-DF2 made the structures and vibrations, from starts that learned potentials proposed, and r²SCAN+rVV10, optB88-vdW and RPBE are single points on those structures. optB88-vdW is close kin to rev-vdW-DF2, so their agreement shows little, and RPBE has no dispersion, so it binds large fragments too weakly. A star marks what is adsorbed. Each fragment is alone in its cell on a clean face, where a film that grows is crowded and rough. Energies are electronic, with no zero-point energy unless they say so. The slab is Ti48N48, with its lowest 48 atoms held, in a cell of 1.07 nm² by 25 Å, with a dipole correction. Its k-mesh is 2×2 shifted for structures and 3×3 for energies, which are extrapolated from a Gaussian smearing of 0.2 eV. Each energy had a search for lower electronic states. rev-vdW-DF2's also tested for a magnet, and the other methods have spin only where it found one. Free molecules and solids were relaxed in rev-vdW-DF2 too, in cells and meshes of their own, and each method has one cutoff for them and the slab. Atoms count as bonded within 1.22 times the sum of their covalent radii plus 0.1 Å, and hollows of different stacking aren't told apart. Wavenumbers are with the slab held still, so by the reduced mass the stretch of a bond to one of its atoms is too low, by up to about half where that atom is much the lighter.", "search": "The learned potential PET-MAD relaxed 112 starts, which were made by docking it at random sites. It then tried 96 changes to the lowest. Another learned potential relaxed 144 more starts. DFT relaxed 5 of the proposed structures.", "known_errors": ["Against 9 binding energies of H, O and small molecules on Ru, Rh and Ir, derived from measurements, the mean absolute error was 0.33 eV (29% of the mean size) in rev-vdW-DF2, 0.49 (43%) in r²SCAN+rVV10, 0.33 (29%) in optB88-vdW and 0.29 (25%) in RPBE. In rev-vdW-DF2, all of them were too strong. RPBE's error is mostly that of NH₃ and two alkanes, which it binds too weakly or not at all. In rev-vdW-DF2, 7 differences between them of over 0.2 eV (0.61 on average) were 25% off, and 100% had the right sign. So rev-vdW-DF2 missed our pass mark (0.2 eV and 25%, with differences under 50% off and 85% right in sign). Trends between faces are barely tested. No measured case had a halogen, a precursor or a large ligand, or was on Mo or a compound.", "In all 26 whole reactions that were checked against tabulated enthalpies (of metal halides, carbonyls and RuO₄), all four methods put the way from the gaseous precursor to the film too far uphill, by a mean 1.6 to 1.9 eV a molecule (47% to 57% of the mean size). Their spread doesn't show this error, and how it's shared among the steps is unknown.", "A random 75 early fragments were searched again, about three times as hard and from another seed. In rev-vdW-DF2 that found a state over 0.1 eV lower (3% of a mean formation energy) in 6 of them, by at most 0.8 eV. The larger ones among them had had about 50 to 65 starts on PET-MAD, where later ones have 112."], "formation_energy_eV": {"reaction": "Ti(solid) + 3 CH4(g) + 2 H2O(g) → TiO(CH3CH(CH3)O)* + 4.5 H2(g)", "rev-vdW-DF2": -1.28, "r²SCAN+rVV10": -1.36, "optB88-vdW": -1.67, "RPBE": 0.47, "range": "2.14 eV, 179% of their mean size (0.39 eV without RPBE)", "signs": "differ, but only by RPBE's"}, "in_rev-vdW-DF2": {"bonded": "Ti to 1 N and 4 Ti; O to 1 Ti (×2)", "bonds_to_the_slab_Å": {"Ti1–N(s)": [1.87], "Ti1–Ti(s)": [2.79, 2.91, 2.92, 2.97], "O12–Ti(s)": [2.21], "O13–Ti(s)": [1.91]}, "own_bonds_Å": {"C2–C6": 1.52, "C6–C8": 1.52, "Ti1–O12": 1.95, "C6–O12": 1.42, "Ti1–O13": 1.81}, "bader_charge_e": -0.43, "bader_charges_e": {"Ti1": 1.39, "C2": 0.02, "C6": 0.54, "C8": 0.03, "O12": -1.21, "O13": -1.13}, "work_function_eV": {"clean": 3.17, "with_it": 3.27}, "d_band_centre_of_the_bonded_atoms_when_clean_eV": 0.79, "largest_move_of_a_slab_atom_Å": 0.3, "wavenumbers_cm-1": "42 62 74 104 148 158 185 199 220 268 321 353 409 437 471 522 679 828 888 910 960 1105 1115 1145 1295 1301 1336 1355 1418 1422 1439 1448 2826 2928 2932 2992 2996 3012 3016", "structure_Å": "Ti1 0.00 0.00 1.84; C2 0.49 2.49 4.34; H3 -0.09 1.69 4.83; H4 1.49 2.09 4.09; H5 0.62 3.31 5.07; C6 -0.22 2.97 3.09; H7 0.39 3.78 2.62; C8 -1.61 3.52 3.39; H9 -2.08 3.91 2.47; H10 -2.25 2.73 3.80; H11 -1.56 4.35 4.11; O12 -0.31 1.90 2.15; O13 0.40 -1.76 2.00; Ti(s) -2.15 -0.42 -0.10; Ti(s) 0.47 -2.16 0.13; Ti(s) -0.41 2.18 -0.04; Ti(s) 2.20 0.45 -0.11; N(s) 0.03 0.03 -0.04"}, "run_times": ["a search for a fragment's poses with the learned potential PET-MAD (109 atoms): 928 s on 16 vCPUs (AMD EPYC).", "relaxations with a learned potential, and not DFT (109 atoms): 43 s on one shared H100.", "rev-vdW-DF2 relaxation of a slab, 6 runs (96 to 109 atoms): 72 to 830 s each on 16 vCPUs (AMD EPYC, Intel Xeon).", "rev-vdW-DF2 single point on a slab, with a search for lower electronic states, 3 runs (96 to 109 atoms): 53 to 350 s each on 16 vCPUs (AMD EPYC, Intel Xeon).", "r²SCAN+rVV10 single point on a slab, with a search for lower electronic states, 2 runs (96 to 109 atoms): 141 to 162 s each on 16 vCPUs (AMD EPYC).", "optB88-vdW single point on a slab, with a search for lower electronic states, 2 runs (96 to 109 atoms): 53 to 62 s each on 16 vCPUs (AMD EPYC).", "RPBE single point on a slab, with a search for lower electronic states, 2 runs (96 to 109 atoms): 62 to 125 s each on 16 vCPUs (AMD EPYC, Intel Xeon).", "rev-vdW-DF2 force constants of an adsorbate by finite differences in the DFT code, 3 runs (109 atoms): 358 to 628 s each on 16 vCPUs (AMD EPYC, Intel Xeon)."]}